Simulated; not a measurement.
{"property": "formation energy and charge levels of a defect in a 2D semiconductor or insulator", "host": "monolayer HfS₂ (1T)", "formula": "HfS2", "defect": "Nb on a site of Hf beside O on a site of S", "symbol": "Nb_Hf–O_S", "series": ["Atoms on a site of Hf, beside O on a site of S, in monolayer HfS₂, with what is put in changing", "Monolayers with Nb on the site of a cation beside O on the site of an anion, with the host changing"], "method": "Plane-wave PAW DFT in our DFT code, on a free-standing monolayer that repeats only in its plane, with no symmetry and no vibrations. r²SCAN+rVV10 made 57 rough relaxations in a cell of 36 sites at one k-point, from different sites, remade bonds, random moves and net spins, and from the lowest neutral shapes among 120 relaxations in a learned potential. The search had no starts from the learned potential PET-MAD. In 3,051 other cases its starts gave a neutral form over 0.1 eV (4% of a typical gap) below the other first starts' in 1.0%, and such a form of another defect in 2.4%. That test covered only neutral states. r²SCAN+rVV10 relaxed the lowest few at each charge in the main cell of 108 sites at Γ, and HSE06, which has no dispersion here, relaxed the lowest few of those, and each charge's shape at the next. r²SCAN+rVV10 also tried HSE06's lowest. rev-vdW-DF2 relaxed only r²SCAN+rVV10's lowest, or failing that HSE06's. Each of these three functionals has its own lattice, which is held. Forces were brought under 0.025 eV/Å. The charges from −2 to +2 were tried. The screened hybrid is a single point on HSE06's structure. It is r²SCAN with a share of exact exchange that follows the sheet's calculated screening, from 10% at short range to 100% at long range. Spin–orbit coupling is only in the values that name it, which are single points with any moment along the normal. Each listed charge's lowest state in the main cell was tested by our DFT code's search for lower electronic states. A charged cell is corrected to a lone defect by our own form of the dielectric-slab correction (after Komsa and others, Phys. Rev. X 4, 031044), with r²SCAN+rVV10's static polarisabilities and the far atoms' potentials.", "lab_check_and_known_error": "This kind missed its lab check for levels, sites and ionisation energies, and passed it for the type of doping. The levels were measured by tunnelling in Mo and W dichalcogenides on substrates, while these sheets are free, and are themselves uncertain by 0.1 to 0.35 eV. With spin–orbit shifts added, HSE06's one-electron levels missed 21 measured depths by 0.30 eV on average (14% of the gap, against a mark of 10%), mostly by being shallower, and ordered 87% of clearly different pairs rightly. Its charge transition levels missed 12 by 0.29 eV (15%), the screened hybrid's by 0.27 (14%), and both ordered only 55% rightly. HSE06 had the measured type of doping in 24 of 26 cases, and the site, shape or spin in 10 of 14, some of them measured on thicker crystals, and two hosts' ionisation energies missed by 3% on average. Before doubtful measurements were set aside those were 25 of 29, 10 of 15 and, for three hosts, 6%. No formation energy was checked against a measurement. In r²SCAN+rVV10, and mostly in Mo and W dichalcogenides, a cell about twice as large moved formation energies and levels by 0.02 eV on average (under 1% of the mean energy or gap), though a shallow carrier's can move by 0.2. In that functional VASP repeated 49 formation energies to 0.02 eV on average (0.7% of their mean size), and 99 levels to under 0.01 eV (0.3% of the gap). In 59 cases from across this kind, a search with three times the starts found an HSE06 state that was over 0.1 eV lower (4% of a typical gap) at 10 of 195 charges, by up to 0.85 eV, though at none in a Mo or W dichalcogenide.", "definitions": "A defect counts as named while its guests stay near their sites and no other atom leaves its own by most of a bond. Other defects of the same atoms, such as swaps, weren't searched in full. Charge transition levels are thermodynamic, between the lowest shapes and spins found at each charge, and include the weakly screened energy of charging a sheet in vacuum. Of the band gaps, only the screened hybrid's and G₀W₀'s have that energy too, so a level just beyond another method's edge (a negative depth) can be inside a free sheet's gap. The screened hybrid's depths can be a few tenths of an eV too large, as its gap is mostly wider than G₀W₀'s and lacks spin–orbit coupling. A substrate or a dielectric would narrow the gap, and make donors and acceptors shallower. A carrier spreads over the cell if its mean weight on the outer half of the atoms is over 60% of that on all. A charge that is only such a carrier isn't counted, and a method that doesn't hold a charge has no value for its levels. A defect that is positive at mid-gap acts as a donor, and one that is negative as an acceptor, while a neutral one may still be a deep trap. There two charges are given where a level lies within 0.1 eV, and a neutral defect's spread carrier counts as given up. The screening length is 2π times the in-plane polarisability. One-electron levels are Kohn–Sham eigenvalues above that method's valence band, aligned by the far atoms with no charge correction. They're among the ten bands on either side of the last filled one, less those that spread over the cell. Without spin or spin–orbit coupling each holds two electrons. HSE06's solid reservoirs have r²SCAN+rVV10's cells, which are scaled to its own minimum unless they hold layers, chains or molecules. In a limit that is rich in one of the host's elements, the monolayer sets the other's, and no further compound is considered. A method in which the monolayer is unstable against its elements has no such limits. Heights count from the bent sheet, and nearest atoms are in Å from the defect's middle, with z along the normal. Moments are Hirshfeld's. A small v is a vacancy.", "notes": ["At the charge +2, r²SCAN+rVV10 didn't hold a further hole at the defect.", "In the screened hybrid the charge -2 is stable over less than 0.15 eV, which is within the method's error."], "host_values": {"lattice_constants_Å": {"HSE06": [3.649], "r²SCAN+rVV10": [3.633], "rev-vdW-DF2": [3.629]}, "bonds_in_HSE06_Å": {"Hf–S": [2.55]}, "band_gap_eV": {"HSE06": 2.18, "screened hybrid": 3.05, "r²SCAN+rVV10": 1.63, "rev-vdW-DF2": 1.22, "r²SCAN+rVV10 with spin–orbit coupling": 1.56, "G₀W₀ from r²SCAN, on HSE06's structure": 3.04}, "valence_band_from_the_vacuum_eV": {"HSE06": -7.06, "screened hybrid": -7.5, "r²SCAN+rVV10": -6.71, "rev-vdW-DF2": -6.52, "r²SCAN+rVV10 with spin–orbit coupling": -6.64}, "static_screening_length_in_r²SCAN+rVV10_Å": 101.8, "carriers_trapped_by_the_perfect_sheet": {"about": "In the same cells and methods, the sheet with no defect was searched for a pair of holes or of electrons that traps itself, from joined atoms and broken bonds, and in HSE06 for a single carrier, from a few distortions. A positive depth means that they are lower trapped than in the band, and a negative one that the state is metastable. No barrier to trapping was calculated, and none of this was checked against a measurement.", "states": [{"carriers": "two holes", "structure_in_HSE06": "Of the host's atoms, these have drawn together: S–S from 3.65 to 2.09 Å. Of the host's atoms, these have drawn apart: Hf–S from 2.55 to 3.66 Å (×2). The sheet bends by 0.2 Å across the cell.", "transition": "(+2/0)", "above_the_valence_band_eV": {"HSE06": -0.27, "screened hybrid": 0.06, "r²SCAN+rVV10": -0.7}}]}, "formation_energy_eV_per_formula_unit": {"HSE06": -5.32, "r²SCAN+rVV10": -5.21, "rev-vdW-DF2": -4.72}}, "formation_energy_when_neutral_eV": {"from bcc Nb, O₂ gas, hcp Hf and α-S": {"HSE06": 0.15, "r²SCAN+rVV10": 0.01, "rev-vdW-DF2": -0.14}, "on the two limits": "They are lower bounds, since a guest's own compounds with the host's elements may form first, which can raise them by several eV.", "Hf-rich, with Nb from bcc Nb and O from O₂ gas": {"HSE06": -2.51, "r²SCAN+rVV10": -2.6, "rev-vdW-DF2": -2.5}, "S-rich, with Nb from bcc Nb and O from O₂ gas": {"HSE06": -5.17, "r²SCAN+rVV10": -5.2, "rev-vdW-DF2": -4.85}}, "energy_to_part_it_into_its_two_neutral_defects_eV": {"HSE06": -0.1, "r²SCAN+rVV10": -0.12, "rev-vdW-DF2": -0.15}, "charge_with_the_Fermi_level_at_mid_gap": {"HSE06": "0", "screened hybrid": "0", "r²SCAN+rVV10": "+1 or 0", "rev-vdW-DF2": "+1 or 0"}, "charges_stable_within_the_gap": {"HSE06": [1, 0, -1], "screened hybrid": [1, 0, -1, -2]}, "charge_transition_levels": [{"transition": "(+1/0)", "from_the_vacuum_eV": {"HSE06": -6.09, "screened hybrid": -6.1, "r²SCAN+rVV10": -5.96, "rev-vdW-DF2": -5.89, "r²SCAN+rVV10 with spin–orbit coupling": -5.96}, "above_the_valence_band_eV": {"HSE06": 0.97, "screened hybrid": 1.39, "r²SCAN+rVV10": 0.75, "rev-vdW-DF2": 0.62, "r²SCAN+rVV10 with spin–orbit coupling": 0.69}, "below_the_conduction_band_eV": {"HSE06": 1.21, "screened hybrid": 1.66, "r²SCAN+rVV10": 0.87, "rev-vdW-DF2": 0.6, "r²SCAN+rVV10 with spin–orbit coupling": 0.88}}, {"transition": "(0/-1)", "from_the_vacuum_eV": {"HSE06": -5.24, "screened hybrid": -5.3, "r²SCAN+rVV10": -5.24, "rev-vdW-DF2": -5.3, "r²SCAN+rVV10 with spin–orbit coupling": -5.24}, "above_the_valence_band_eV": {"HSE06": 1.82, "screened hybrid": 2.2, "r²SCAN+rVV10": 1.47, "rev-vdW-DF2": 1.22, "r²SCAN+rVV10 with spin–orbit coupling": 1.4}, "below_the_conduction_band_eV": {"HSE06": 0.37, "screened hybrid": 0.86, "r²SCAN+rVV10": 0.16, "rev-vdW-DF2": 0.0, "r²SCAN+rVV10 with spin–orbit coupling": 0.16}}, {"transition": "(-1/-2)", "from_the_vacuum_eV": {"HSE06": -4.47, "screened hybrid": -4.52, "r²SCAN+rVV10": -4.6, "rev-vdW-DF2": -4.77, "r²SCAN+rVV10 with spin–orbit coupling": -4.59}, "above_the_valence_band_eV": {"HSE06": 2.59, "screened hybrid": 2.97, "r²SCAN+rVV10": 2.11, "rev-vdW-DF2": 1.75, "r²SCAN+rVV10 with spin–orbit coupling": 2.05}, "below_the_conduction_band_eV": {"HSE06": -0.4, "screened hybrid": 0.08, "r²SCAN+rVV10": -0.49, "rev-vdW-DF2": -0.53, "r²SCAN+rVV10 with spin–orbit coupling": -0.49}}], "agreement_of_the_methods": "HSE06, r²SCAN+rVV10 and rev-vdW-DF2 disagree on the sign of the formation energy from the elements, and span 0.29 eV, or 193% of the largest. HSE06, screened hybrid, r²SCAN+rVV10 and rev-vdW-DF2 agree on its charge at mid-gap, though a level lies close to there. From the vacuum, the 4 functionals' (+1/0) levels span 0.21 eV, or 10% of HSE06's gap. From the vacuum, the 4 functionals' (0/-1) levels span 0.06 eV, or 3% of HSE06's gap. From the vacuum, the 4 functionals' (-1/-2) levels span 0.30 eV, or 14% of HSE06's gap.", "states": [{"charge": 1, "method": "HSE06", "net_spin_μB": 0, "structure": "One Nb lies 0.07 Å along the normal and 0.15 Å sideways from a site of Hf, with 1 O at 1.96 Å, 5 S at 2.43 (×2), 2.51 (×2) and 2.56 Å and 6 Hf at 3.45 (×2), 3.67 (×2) and 3.76 (×2) Å. One O lies 0.77 Å inwards and 0.09 Å sideways from a site of S, with 1 Nb at 1.96 Å and 2 Hf at 2.19 Å. The two sites are 2.54 Å apart. The Nb and the O are 1.95 Å apart.", "Bader_charges_e": ["Nb +2.30", "O -1.28"], "one_electron_levels_in_the_gap_eV": {"HSE06": ["1.70: empty, 47% on Nb, 35% on S, 17% on Hf", "1.94: empty, 42% on Nb, 30% on S, 22% on Hf, 6% on O", "2.14: empty, 34% on Hf, 34% on S, 27% on Nb, 5% on O"], "r²SCAN+rVV10 with spin–orbit coupling": ["1.06 (×2): empty", "1.24 (×2): empty", "1.43 (×2): empty"]}, "charge_correction_eV": 0.47, "nearest_atoms": ["Nb 0.00 -0.93 -0.03", "O 0.00 0.93 0.56", "Hf -1.76 2.03 -0.15", "Hf 1.76 2.03 -0.15", "S 1.70 -2.02 1.32", "S -1.70 -2.02 1.32", "S 0.00 -3.04 -1.48", "S -1.80 -0.12 -1.57", "S 1.80 -0.12 -1.57", "S 0.00 3.17 -1.59", "S -1.78 4.08 1.34", "S 1.78 4.08 1.34", "S -3.54 1.01 1.34", "S 3.54 1.01 1.34", "Hf 1.80 -4.23 -0.10", "Hf -1.80 -4.24 -0.10", "Hf 3.66 -1.07 -0.11", "Hf -3.66 -1.07 -0.11"]}, {"charge": 0, "method": "HSE06", "net_spin_μB": 1, "structure": "One Nb lies 0.15 Å sideways from a site of Hf, with 1 O at 1.98 Å, 5 S at 2.51 (×2) and 2.56 (×3) Å and 6 Hf at 3.42 (×2), 3.59 (×2) and 3.73 (×2) Å. One O lies 0.80 Å inwards and 0.06 Å sideways from a site of S, with 1 Nb at 1.98 Å and 2 Hf at 2.16 Å. The two sites are 2.55 Å apart. The Nb and the O are 1.99 Å apart.", "largest_moments_μB": ["Nb 0.73"], "Bader_charges_e": ["Nb +2.08", "O -1.30"], "one_electron_levels_in_the_gap_eV": {"HSE06": ["0.64: up, filled, 53% on Nb, 37% on S, 10% on Hf", "2.11: up, empty, 39% on Hf, 36% on S, 21% on Nb"], "r²SCAN+rVV10 with spin–orbit coupling": ["0.75: filled", "1.40: empty"]}, "nearest_atoms": ["Nb 0.00 -0.95 -0.06", "O 0.00 0.95 0.52", "Hf -1.74 1.99 -0.19", "Hf 1.75 1.99 -0.19", "S 1.74 -2.06 1.36", "S -1.74 -2.06 1.36", "S 0.00 -3.09 -1.45", "S -1.85 -0.10 -1.62", "S 1.85 -0.10 -1.62", "S 0.00 3.17 -1.63", "S 3.54 1.02 1.33", "S -3.53 1.02 1.33", "S -1.78 4.07 1.32", "S 1.78 4.07 1.32", "Hf -3.59 -1.09 -0.09", "Hf 3.59 -1.09 -0.09", "Hf 1.80 -4.21 -0.03", "Hf -1.80 -4.21 -0.03"]}, {"charge": -1, "method": "HSE06", "net_spin_μB": 2, "structure": "One Nb lies 0.08 Å sideways from a site of Hf, with 1 O at 2.18 Å, 5 S at 2.54, 2.56 (×2) and 2.59 (×2) Å and 6 Hf at 3.42 (×2), 3.54 (×2) and 3.64 (×2) Å. One O lies 0.76 Å inwards and 0.05 Å sideways from a site of S, with 2 Hf at 2.05 Å and 1 Nb at 2.18 Å. The two sites are 2.55 Å apart. The Nb and the O are 2.18 Å apart.", "largest_moments_μB": ["Nb 1.34", "S 0.06", "S 0.06", "S 0.06", "S 0.06", "Hf 0.06", "Hf 0.06"], "Bader_charges_e": ["Nb +1.80", "O -1.33"], "one_electron_levels_in_the_gap_eV": {"HSE06": ["1.01: up, filled, 52% on Nb, 34% on S, 13% on Hf", "1.05: up, filled, 54% on Nb, 29% on S, 11% on Hf, 5% on O"], "r²SCAN+rVV10 with spin–orbit coupling": ["0.95: filled", "1.04: filled"]}, "charge_correction_eV": 0.46, "nearest_atoms": ["Nb 0.00 -1.04 -0.09", "O 0.00 1.04 0.57", "Hf 1.70 1.93 -0.16", "Hf -1.70 1.93 -0.16", "S 1.78 -2.12 1.40", "S -1.78 -2.12 1.40", "S 0.00 -3.18 -1.46", "S -1.86 -0.10 -1.63", "S 1.86 -0.10 -1.63", "S 0.00 3.16 -1.64", "Hf -3.54 -1.11 -0.08", "Hf 3.54 -1.11 -0.08", "S 3.55 1.00 1.33", "S -3.54 1.00 1.33", "S -1.78 4.06 1.32", "S 1.79 4.06 1.32", "Hf -1.79 -4.21 -0.01", "Hf 1.80 -4.21 -0.01"]}, {"charge": -2, "method": "HSE06", "net_spin_μB": 3, "structure": "One Nb lies 0.09 Å along the normal and 0.08 Å sideways from a site of Hf, with 1 O at 2.42 Å, 5 S at 2.52, 2.57 (×2) and 2.60 (×2) Å and 6 Hf at 3.45 (×2) and 3.51 (×4) Å. One O lies 0.69 Å inwards and 0.09 Å sideways from a site of S, with 2 Hf at 2.00 Å and 1 Nb at 2.42 Å. The two sites are 2.55 Å apart. The Nb and the O are 2.42 Å apart.", "largest_moments_μB": ["Nb 1.72", "Hf 0.14", "Hf 0.14", "S 0.10", "S 0.09", "S 0.09", "Hf 0.09"], "Bader_charges_e": ["Nb +1.59", "O -1.31"], "one_electron_levels_in_the_gap_eV": {"HSE06": ["1.33: up, filled, 47% on Nb, 32% on S, 18% on Hf", "1.38: up, filled, 47% on Nb, 33% on S, 19% on Hf", "1.49: up, filled, 49% on Nb, 30% on S, 18% on Hf"], "r²SCAN+rVV10 with spin–orbit coupling": ["1.15: filled", "1.18: filled", "1.31: filled"]}, "charge_correction_eV": 1.88, "nearest_atoms": ["Nb 0.00 -1.14 -0.17", "O 0.00 1.14 0.64", "Hf -1.67 1.96 -0.11", "Hf 1.67 1.96 -0.11", "S 1.80 -2.07 1.42", "S -1.79 -2.07 1.42", "S 0.00 -3.22 -1.58", "S -1.85 -0.04 -1.62", "S 1.85 -0.04 -1.62", "S 0.00 3.21 -1.61", "Hf -1.75 -4.11 -0.03", "Hf 1.75 -4.11 -0.03", "Hf 3.51 -1.07 -0.08", "Hf -3.51 -1.07 -0.08", "S -1.79 4.13 1.34", "S 1.79 4.13 1.34", "S 3.56 1.05 1.35", "S -3.56 1.05 1.35"]}], "run_times": ["r²SCAN+rVV10 single point in our DFT code (36 atoms): 14 s on 4 vCPUs (AMD EPYC).", "r²SCAN+rVV10 rough relaxations of the search, up to eight in turn, in our DFT code, 15 runs (36 atoms): 31 to 1,288 s each on 4 vCPUs (AMD EPYC 9755).", "relaxations with a learned potential, and not DFT (36 atoms): 6 s on one shared H100.", "r²SCAN+rVV10 single point in our DFT code, 6 runs (108 atoms): 45 to 262 s each on 16 vCPUs (AMD EPYC, AMD EPYC 9755).", "r²SCAN+rVV10 relaxation in our DFT code, 7 runs (108 atoms): 298 to 569 s each on 16 vCPUs (AMD EPYC 9755, Intel Xeon 6975P-C).", "HSE06 single point in our DFT code (108 atoms): 14 s on one H200.", "HSE06 relaxation in our DFT code, 8 runs (108 atoms): 22 to 50 s each on one H100.", "HSE06 search for a lower electronic state in our DFT code, 4 runs (108 atoms): 59 to 96 s each on one H100.", "r²SCAN+rVV10 search for a lower electronic state in our DFT code, 4 runs (108 atoms): 407 to 1,032 s each on 16 vCPUs (AMD EPYC 9755, Intel Xeon 6975P-C).", "screened hybrid single point in our DFT code (108 atoms): 819 s on 16 vCPUs (AMD EPYC).", "screened hybrid single point with a search for a lower electronic state in our DFT code, 4 runs (108 atoms): 63 to 243 s each on one H100.", "rev-vdW-DF2 single point in our DFT code (108 atoms): 36 s on 16 vCPUs (AMD EPYC).", "rev-vdW-DF2 relaxation with a search for a lower electronic state in our DFT code, 4 runs (108 atoms): 249 to 715 s each on 16 vCPUs (AMD EPYC 9755).", "r²SCAN+rVV10 spin–orbit single point in our DFT code (108 atoms): 107 s on 32 vCPUs (AMD EPYC).", "r²SCAN+rVV10 spin–orbit single point with a search for a lower electronic state in our DFT code, 4 runs (108 atoms): 25 to 62 s each on one H100."]}